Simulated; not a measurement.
{"material": "amorphous B₆₇N₃₃ at 3.014 g/cm³", "family": "covalent amorphous films", "design": {"base": "B", "second": "N", "second_percent": 33, "third": null, "third_percent": 0, "fourth": null, "fourth_percent": 0, "packing": 95}, "nominal_atomic_percent": {"B": 67.0, "N": 33.0}, "method": "One cell of this glass, which learned potentials quenched from the melt and DFT then relaxed. One cell's values scatter about the glass's. Springs hindered gas molecules from forming while it was hot, and where there is Si they also hinder any O from bonding to C or H. The density is an input. So fast a quench leaves far more dangling bonds than a real film has, and the composition may really crystallise or unmix. VASP then calculated the cells in r²SCAN+rVV10 at one k-point, without spin. A cell counts as relaxed if no force is over 0.15 eV/Å. A learned potential proposes how the ions follow a strain or a field, and directions in which it slides are pinned. That can leave one cell's modulus a fifth too high. The moduli are Voigt's averages, an upper bound. Neighbours are counted within 0.4 Å of the sum of their covalent radii but not across four-membered rings, and their means are over the atoms other than hydrogen. The mean bond length averages each kind of bond's median, and leaves out bonds to hydrogen. The formation energy is from the elements' crystals and molecules, whose runs had their own cutoff and k-meshes, with no correction. The electrons' responses are plain r²SCAN's. The spectrum is of independent electrons on a finer mesh, with the empty bands raised by HSE06's shift. The index is at 633 nm, from ε∞ in a finite field, with that spectrum's dispersion. A defect's absorption can pull a cell's index below √ε∞.", "check_against_measurements": {"summary": "Against measurements on deposited films, at their measured densities, this method's mean error, and its root-mean-square error in a change, were: Young's modulus 15% high and 31% (9 cases, and 4 with no value); index 31% high and 76% (10 cases, and 7 with no value); dielectric constant κ 4% low and 23% (13 cases, and 1 with no value). Over amorphous materials of all sorts, they were 1% high and 2% for 50 bond lengths, and 1% high and 13% for 53 coordination numbers. The index did no better than predicting no change. No formation energy or thermal conductivity was compared.", "properties": {"Young's modulus": {"bar": "missed, with an error in a change of 31%, against a bar of 22% and 143% for predicting no change", "least_change_taken_as_resolved": "37%"}, "dielectric constant κ": {"bar": "missed, with an error in a change of 23%, against a bar of 15% and 40% for predicting no change", "least_change_taken_as_resolved": "27%"}, "mean bond length": {"bar": "missed, with an error in a change of 2.7% among films, against a bar of 2% and 22% for predicting no change", "least_change_taken_as_resolved": "4%"}, "mean coordination number": {"bar": "missed, with an error in a change of 13% (15% among films), against a bar of 10% and 69% for predicting no change", "least_change_taken_as_resolved": "17%"}}, "failed": {"refractive index": "an error in a change of 76%, against a bar of 3.5% and 18% for predicting no change"}}, "atoms_in_the_cell": {"B": 67, "N": 33}, "density_g_per_cm3": 3.014, "youngs_modulus_gpa": 589.52, "mean_coordination": 4.38, "mean_bond_length_angstrom": 1.639, "formation_energy_ev_per_atom": -0.47, "pressure_gpa": 8.159, "bulk_modulus_gpa": 302.897, "shear_modulus_gpa": 250.727, "failures": [], "structure_from_the_learned_potential": {"cubic_cell_side_angstrom": 8.679, "positions_angstrom": {"B": [[8.375, 2.217, 1.155], [0.551, 8.316, 2.655], [3.498, 2.797, 2.216], [2.821, 8.324, 6.091], [2.076, 3.505, 6.884], [7.534, 8.432, 7.602], [4.216, 7.233, 6.273], [2.658, 5.248, 2.834], [6.45, 0.82, 8.499], [8.164, 5.829, 3.879], [0.224, 7.498, 0.106], [2.258, 1.303, 0.515], [5.593, 0.009, 5.711], [3.984, 0.337, 2.106], [5.4, 4.987, 6.531], [3.144, 5.352, 5.419], [0.986, 2.33, 3.487], [0.524, 3.872, 2.97], [2.562, 8.625, 4.427], [8.23, 7.367, 1.684], [6.235, 7.237, 7.79], [2.011, 1.525, 4.464], [1.545, 0.214, 7.195], [5.301, 1.835, 3.861], [2.112, 3.755, 2.352], [4.441, 7.045, 3.678], [1.178, 1.965, 7.382], [7.097, 7.987, 0.466], [1.545, 6.632, 7.002], [1.404, 6.154, 0.798], [4.88, 6.886, 1.097], [3.04, 2.852, 4.582], [4.133, 2.935, 8.323], [5.888, 2.279, 1.552], [4.754, 0.401, 8.275], [7.62, 6.677, 6.662], [4.837, 4.45, 3.82], [6.583, 3.433, 5.187], [7.943, 0.583, 5.101], [6.413, 5.975, 2.888], [1.091, 4.723, 5.362], [6.331, 8.434, 2.429], [6.988, 4.796, 8.374], [3.447, 1.172, 5.382], [8.578, 7.765, 4.631], [5.05, 4.494, 1.295], [6.976, 0.897, 6.505], [2.79, 7.707, 0.179], [6.675, 3.349, 2.574], [7.753, 0.074, 3.389], [0.445, 1.869, 5.135], [8.545, 2.833, 6.424], [1.738, 3.707, 0.601], [1.725, 0.974, 2.844], [0.058, 1.238, 2.465], [8.035, 4.91, 1.213], [0.074, 4.968, 7.856], [6.318, 6.196, 4.62], [2.075, 7.592, 2.762], [2.8, 1.356, 6.909], [5.508, 3.506, 7.365], [7.916, 1.752, 3.916], [1.48, 7.492, 5.162], [0.047, 0.853, 6.624], [6.806, 2.585, 6.561], [6.978, 3.152, 8.075], [3.507, 5.381, 8.071]], "N": [[7.01, 2.069, 0.425], [0.169, 6.499, 7.502], [0.765, 4.879, 0.488], [5.494, 7.089, 2.447], [3.582, 1.481, 8.164], [0.609, 4.142, 6.705], [7.677, 6.599, 5.132], [4.591, 3.085, 1.118], [2.88, 3.943, 8.13], [5.227, 7.286, 4.959], [2.435, 6.445, 8.242], [1.652, 8.592, 0.037], [4.228, 2.996, 3.671], [5.378, 0.978, 2.411], [2.559, 3.926, 5.459], [1.799, 6.082, 5.637], [3.408, 8.07, 3.286], [0.256, 4.705, 4.14], [7.852, 6.066, 2.334], [2.869, 1.342, 1.924], [8.068, 3.61, 1.978], [1.116, 2.331, 0.24], [5.08, 8.053, 7.157], [6.492, 5.831, 7.318], [3.728, 5.573, 3.902], [2.107, 6.341, 2.091], [6.703, 2.634, 3.933], [4.058, 5.719, 6.599], [5.761, 4.636, 2.594], [4.861, 1.099, 5.048], [4.063, 8.099, 0.787], [5.831, 4.722, 5.059], [4.492, 5.593, 0.584]]}}, "structure_relaxed_by_dft": {"cubic_cell_side_angstrom": 8.679, "positions_angstrom": {"B": [[8.371, 2.213, 1.168], [0.561, 8.294, 2.775], [3.496, 2.83, 2.184], [2.947, 8.376, 6.07], [2.095, 3.537, 6.863], [7.607, 8.411, 7.565], [4.247, 7.237, 6.259], [2.678, 5.232, 2.853], [6.506, 0.833, 8.464], [8.097, 5.795, 3.858], [0.258, 7.527, 0.115], [2.224, 1.29, 0.476], [5.598, 8.65, 5.588], [3.959, 0.341, 2.078], [5.41, 4.979, 6.531], [3.15, 5.396, 5.42], [0.956, 2.354, 3.602], [0.539, 3.867, 2.974], [2.624, 8.669, 4.465], [8.304, 7.359, 1.695], [6.272, 7.239, 7.778], [1.977, 1.508, 4.517], [1.625, 0.158, 7.12], [5.302, 1.85, 3.82], [2.092, 3.761, 2.319], [4.451, 7.05, 3.64], [1.176, 1.909, 7.151], [7.119, 7.991, 0.487], [1.526, 6.463, 7.096], [1.385, 6.134, 0.82], [4.943, 6.907, 1.046], [3.038, 2.876, 4.6], [4.129, 2.932, 8.321], [5.879, 2.291, 1.541], [4.784, 0.408, 8.259], [7.627, 6.642, 6.667], [4.831, 4.46, 3.813], [6.598, 3.489, 5.167], [7.674, 0.595, 5.124], [6.436, 5.982, 2.862], [1.069, 4.775, 5.361], [6.336, 8.463, 2.416], [6.984, 4.818, 8.445], [3.492, 1.211, 5.374], [8.533, 7.848, 4.699], [5.056, 4.505, 1.289], [6.91, 0.978, 6.597], [2.821, 7.707, 0.098], [6.669, 3.36, 2.573], [7.713, 0.126, 3.437], [0.438, 1.767, 5.365], [8.397, 2.998, 6.434], [1.69, 3.659, 0.568], [1.698, 1.007, 2.884], [0.063, 1.259, 2.523], [8.021, 4.912, 1.251], [0.033, 4.934, 7.898], [6.36, 6.187, 4.622], [2.091, 7.533, 2.728], [2.843, 1.4, 6.889], [5.485, 3.498, 7.365], [7.9, 1.804, 3.983], [1.464, 7.674, 5.416], [0.09, 0.134, 6.299], [6.803, 2.639, 6.591], [6.984, 3.213, 8.121], [3.532, 5.368, 8.072]], "N": [[7.01, 2.081, 0.44], [0.16, 6.472, 7.542], [0.741, 4.858, 0.506], [5.509, 7.091, 2.436], [3.563, 1.49, 8.173], [0.588, 4.173, 6.71], [7.725, 6.607, 5.144], [4.577, 3.101, 1.111], [2.863, 3.933, 8.121], [5.258, 7.278, 4.914], [2.436, 6.402, 8.264], [1.653, 8.559, 8.659], [4.198, 3.006, 3.657], [5.35, 0.988, 2.404], [2.539, 3.971, 5.452], [1.777, 6.147, 5.698], [3.379, 8.052, 3.292], [0.252, 4.699, 4.147], [7.885, 6.073, 2.341], [2.821, 1.351, 1.909], [8.075, 3.604, 2.006], [1.056, 2.29, 0.13], [5.126, 8.067, 7.118], [6.506, 5.812, 7.311], [3.72, 5.581, 3.909], [2.127, 6.3, 2.075], [6.69, 2.664, 3.944], [4.071, 5.724, 6.587], [5.76, 4.649, 2.596], [4.914, 1.117, 5.023], [4.078, 8.103, 0.745], [5.833, 4.757, 5.051], [4.53, 5.599, 0.555]]}}, "run_times": ["melt and quenches on learned NEPs in LAMMPS, and an anneal on PET-MAD-S 1.6, 6 runs (100 atoms): 7,318 to 8,529 s each on 4 vCPUs (AMD EPYC).", "r²SCAN+rVV10 relaxation in VASP, 6 runs (100 atoms): 349 to 691 s each on 16 vCPUs (AMD EPYC, Intel Xeon).", "r²SCAN response to a field in VASP, 3 runs (100 atoms): 449 to 3,627 s each on 16 vCPUs (AMD EPYC, Intel Xeon).", "r²SCAN+rVV10 force constants in VASP, 2 runs (100 atoms): 542 to 613 s each on 16 vCPUs (AMD EPYC).", "r²SCAN+rVV10 elastic constants in VASP, 6 runs (100 atoms): 540 to 2,878 s each on 16 vCPUs (AMD EPYC, Intel Xeon).", "HSE06 levels in VASP, 4 runs (100 atoms): 37 to 67 s each on 16 vCPUs (AMD EPYC, Intel Xeon).", "r²SCAN optical spectrum in VASP, 4 runs (100 atoms): 131 to 226 s each on 16 vCPUs (AMD EPYC, Intel Xeon).", "r²SCAN response to a field in VASP, with no result: 1,573 s on 16 vCPUs (Intel Xeon).", "r²SCAN+rVV10 force constants in VASP, with no result: 629 s on 16 vCPUs (AMD EPYC)."]}